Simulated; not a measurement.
{"formula": "C11H24N2O4", "space_group": "P1", "property": "electric field gradients and quadrupole couplings", "method": {"name": "r²SCAN+rVV10", "program": "dft", "known_error": "In our tests on 74 crystals, 83 quadrupole couplings of various elements lay typically 10% from the measured ones, and within 25% four times in five, though small ones can be far off."}, "notes": ["The gradients are for atoms at rest. Vzz is the tensor's principal value of largest size. A coupling is the size of eQVzz/h, for the isotope's tabulated quadrupole moment Q (Stone, IAEA, INDC(NDS)-0833, 2021). A site's number counts its element's sites in the structure's order.", "Our tests had no ²H, and no ¹⁴N in a molecule. Where water or a CH₃, NH₃ or NH₄ group turns, a measured coupling is an average, and can be far smaller.", "The remaining notes are on the crystal's structure and ground state.", "In a crystal of molecules, the gap in r²SCAN+rVV10 was typically 35 to 45% narrower than by G₀W₀ in our tests."], "caution": "Some of these results are doubtful; see the notes after them.", "structure": {"cell": {"a": 5.057, "b": 5.377, "c": 12.758, "alpha": 92.43, "beta": 98.58, "gamma": 112.78}, "sites": [["C", "1a", 0, 0, 0], ["C", "1a", -0.0107, 0.8785, 0.8081], ["C", "1a", 0.467, 0.2325, 0.2909], ["C", "1a", 0.5583, 0.6253, 0.894], ["C", "1a", 0.5957, 0.241, 0.4082], ["C", "1a", 0.6072, 0.9683, 0.432], ["C", "1a", 0.6684, 0.2257, 0.2139], ["C", "1a", 0.8058, 0.899, 0.8905], ["C", "1a", 0.8391, 0.1398, 0.6682], ["C", "1a", 0.8514, 0.8671, 0.692], ["C", "1a", 0.9101, 0.5035, 0.2122], ["H", "1a", 0.0546, 0.4946, 0.1577], ["H", "1a", 0.0421, 0.5863, 0.2913], ["H", "1a", 0.0302, 0.6074, 0.6297], ["H", "1a", 0.0313, 0.6943, 0.8163], ["H", "1a", 0.1045, 0.8612, 0.0228], ["H", "1a", 0.1716, 0.201, 1.0004], ["H", "1a", 0.2016, 0.0506, 0.8236], ["H", "1a", 0.1912, 0.1658, 0.4511], ["H", "1a", 0.2521, 0.9404, 0.6466], ["H", "1a", 0.2584, 0.0565, 0.2718], ["H", "1a", 0.4138, 0.4994, 0.4693], ["H", "1a", 0.4196, 0.4138, 0.283], ["H", "1a", 0.4682, 0.2828, 0.5545], ["H", "1a", 0.4192, 0.6441, 0.9491], ["H", "1a", 0.4219, 0.5396, 0.8158], ["H", "1a", 0.5378, 0.1538, 0.1339], ["H", "1a", 0.6482, 0.4794, 0.922], ["H", "1a", 0.6326, 0.7059, 0.6732], ["H", "1a", 0.7121, 0.0463, 0.8682], ["H", "1a", 0.761, 0.0773, 0.2351], ["H", "1a", 0.8165, 0.6475, 0.1857], ["H", "1a", 0.8142, 0.4021, 0.4286], ["H", "1a", 0.8742, 0.0109, 0.0612], ["H", "1a", 0.9724, 0.8229, 0.5442], ["O", "1a", 0.0564, 0.3087, 0.6369], ["O", "1a", 0.3912, 0.8003, 0.4643], ["O", "1a", 0.6172, 0.1796, 0.683], ["O", "1a", 0.828, 0.9272, 0.4165], ["N", "1a", 0.0357, 0.8046, 0.6234], ["N", "1a", 0.4074, 0.3019, 0.4753]], "relaxed_in": "r²SCAN+rVV10", "starting_structure": "a measured one from the Crystallography Open Database"}, "values": {"sites": {"C1": {"Vzz_1e21_V_per_m2": 0.36, "asymmetry": 0.57}, "C2": {"Vzz_1e21_V_per_m2": 0.99, "asymmetry": 0.48}, "C3": {"Vzz_1e21_V_per_m2": 1.07, "asymmetry": 0.5}, "C4": {"Vzz_1e21_V_per_m2": 0.45, "asymmetry": 0.83}, "C5": {"Vzz_1e21_V_per_m2": 3.33, "asymmetry": 0.12}, "C6": {"Vzz_1e21_V_per_m2": 3.84, "asymmetry": 0.23}, "C7": {"Vzz_1e21_V_per_m2": 0.69, "asymmetry": 0.99}, "C8": {"Vzz_1e21_V_per_m2": -0.64, "asymmetry": 0.48}, "C9": {"Vzz_1e21_V_per_m2": 3.84, "asymmetry": 0.22}, "C10": {"Vzz_1e21_V_per_m2": 3.33, "asymmetry": 0.13}, "C11": {"Vzz_1e21_V_per_m2": 0.52, "asymmetry": 0.66}, "H1": {"Vzz_1e21_V_per_m2": 2.82, "asymmetry": 0.02, "isotope": "2H", "quadrupole_coupling_size_MHz": 0.195, "highest_NQR_line_MHz": 0.147}, "H2": {"Vzz_1e21_V_per_m2": 2.73, "asymmetry": 0.04, "isotope": "2H", "quadrupole_coupling_size_MHz": 0.189, "highest_NQR_line_MHz": 0.143}, "H3": {"Vzz_1e21_V_per_m2": 1.97, "asymmetry": 0.03, "isotope": "2H", "quadrupole_coupling_size_MHz": 0.136, "highest_NQR_line_MHz": 0.103}, "H4": {"Vzz_1e21_V_per_m2": 2.68, "asymmetry": 0.05, "isotope": "2H", "quadrupole_coupling_size_MHz": 0.185, "highest_NQR_line_MHz": 0.141}, "H5": {"Vzz_1e21_V_per_m2": 2.78, "asymmetry": 0.03, "isotope": "2H", "quadrupole_coupling_size_MHz": 0.192, "highest_NQR_line_MHz": 0.146}, "H6": {"Vzz_1e21_V_per_m2": 2.81, "asymmetry": 0.02, "isotope": "2H", "quadrupole_coupling_size_MHz": 0.194, "highest_NQR_line_MHz": 0.147}, "H7": {"Vzz_1e21_V_per_m2": 2.66, "asymmetry": 0.04, "isotope": "2H", "quadrupole_coupling_size_MHz": 0.184, "highest_NQR_line_MHz": 0.14}, "H8": {"Vzz_1e21_V_per_m2": 2.39, "asymmetry": 0.04, "isotope": "2H", "quadrupole_coupling_size_MHz": 0.165, "highest_NQR_line_MHz": 0.126}, "H9": {"Vzz_1e21_V_per_m2": 2.41, "asymmetry": 0.04, "isotope": "2H", "quadrupole_coupling_size_MHz": 0.167, "highest_NQR_line_MHz": 0.127}, "H10": {"Vzz_1e21_V_per_m2": 2.7, "asymmetry": 0.03, "isotope": "2H", "quadrupole_coupling_size_MHz": 0.186, "highest_NQR_line_MHz": 0.141}, "H11": {"Vzz_1e21_V_per_m2": 1.98, "asymmetry": 0.02, "isotope": "2H", "quadrupole_coupling_size_MHz": 0.137, "highest_NQR_line_MHz": 0.103}, "H12": {"Vzz_1e21_V_per_m2": 2.69, "asymmetry": 0.05, "isotope": "2H", "quadrupole_coupling_size_MHz": 0.186, "highest_NQR_line_MHz": 0.142}, "H13": {"Vzz_1e21_V_per_m2": 2.71, "asymmetry": 0.02, "isotope": "2H", "quadrupole_coupling_size_MHz": 0.187, "highest_NQR_line_MHz": 0.141}, "H14": {"Vzz_1e21_V_per_m2": 2.81, "asymmetry": 0.02, "isotope": "2H", "quadrupole_coupling_size_MHz": 0.194, "highest_NQR_line_MHz": 0.147}, "H15": {"Vzz_1e21_V_per_m2": 2.74, "asymmetry": 0.03, "isotope": "2H", "quadrupole_coupling_size_MHz": 0.189, "highest_NQR_line_MHz": 0.143}, "H16": {"Vzz_1e21_V_per_m2": 2.77, "asymmetry": 0.02, "isotope": "2H", "quadrupole_coupling_size_MHz": 0.191, "highest_NQR_line_MHz": 0.145}, "H17": {"Vzz_1e21_V_per_m2": 2.76, "asymmetry": 0.04, "isotope": "2H", "quadrupole_coupling_size_MHz": 0.191, "highest_NQR_line_MHz": 0.145}, "H18": {"Vzz_1e21_V_per_m2": 2.65, "asymmetry": 0.08, "isotope": "2H", "quadrupole_coupling_size_MHz": 0.183, "highest_NQR_line_MHz": 0.141}, "H19": {"Vzz_1e21_V_per_m2": 2.65, "asymmetry": 0.01, "isotope": "2H", "quadrupole_coupling_size_MHz": 0.183, "highest_NQR_line_MHz": 0.138}, "H20": {"Vzz_1e21_V_per_m2": 2.7, "asymmetry": 0.03, "isotope": "2H", "quadrupole_coupling_size_MHz": 0.187, "highest_NQR_line_MHz": 0.141}, "H21": {"Vzz_1e21_V_per_m2": 2.81, "asymmetry": 0.04, "isotope": "2H", "quadrupole_coupling_size_MHz": 0.194, "highest_NQR_line_MHz": 0.147}, "H22": {"Vzz_1e21_V_per_m2": 2.65, "asymmetry": 0.08, "isotope": "2H", "quadrupole_coupling_size_MHz": 0.183, "highest_NQR_line_MHz": 0.141}, "H23": {"Vzz_1e21_V_per_m2": 2.82, "asymmetry": 0.02, "isotope": "2H", "quadrupole_coupling_size_MHz": 0.195, "highest_NQR_line_MHz": 0.147}, "H24": {"Vzz_1e21_V_per_m2": 2.7, "asymmetry": 0.02, "isotope": "2H", "quadrupole_coupling_size_MHz": 0.186, "highest_NQR_line_MHz": 0.14}, "O1": {"Vzz_1e21_V_per_m2": -12.3, "asymmetry": 0.51, "isotope": "17O", "quadrupole_coupling_size_MHz": 7.59, "highest_NQR_line_MHz": 2.18}, "O2": {"Vzz_1e21_V_per_m2": -12.3, "asymmetry": 0.51, "isotope": "17O", "quadrupole_coupling_size_MHz": 7.6, "highest_NQR_line_MHz": 2.18}, "O3": {"Vzz_1e21_V_per_m2": -12.8, "asymmetry": 0.53, "isotope": "17O", "quadrupole_coupling_size_MHz": 7.9, "highest_NQR_line_MHz": 2.26}, "O4": {"Vzz_1e21_V_per_m2": -12.7, "asymmetry": 0.54, "isotope": "17O", "quadrupole_coupling_size_MHz": 7.87, "highest_NQR_line_MHz": 2.25}, "N1": {"Vzz_1e21_V_per_m2": 2.7, "asymmetry": 0.52, "Vzz_axis": "towards a neighbouring C", "isotope": "14N", "quadrupole_coupling_size_MHz": 1.33, "highest_NQR_line_MHz": 1.17}, "N2": {"Vzz_1e21_V_per_m2": 2.68, "asymmetry": 0.53, "Vzz_axis": "towards a neighbouring C", "isotope": "14N", "quadrupole_coupling_size_MHz": 1.32, "highest_NQR_line_MHz": 1.17}}}, "ground_state": {"method": "r²SCAN+rVV10", "program": "dft", "energy_above_hull_meV_per_atom": 65, "magnetic_order": "none"}, "notes_on_the_results": {"notes": ["By Löwdin's projections, N1's p orbital along the axis of Vzz holds 1.26 electrons, and the two across it 1.42 each on average; N2's p orbital along the axis of Vzz holds 1.26 electrons, and the two across it 1.42 each on average. These counts move charge from anions to cations, so they compare only between sites with like neighbours, and to about 0.03 electron. In our tests an imbalance of under 0.2 electron followed the gradient poorly.", "Where the asymmetry is near 1, Vzz's sign and axis say little.", "The remaining notes are on the crystal's structure and ground state.", "Its volume ends 6% smaller than in the measured structure from which it began. The calculation leaves out thermal and zero-point expansion."]}, "run_times": {"this_property": ["r²SCAN+rVV10 single point with electric field gradients (41 atoms, 160 k-points): 29 s on 16 vCPUs (Intel Xeon).", "r²SCAN+rVV10 single point (41 atoms, 160 k-points): 42 s on 16 vCPUs (AMD EPYC).", "Together these used 19 vCPU-minutes."]}}